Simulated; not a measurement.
{"formula": "CsSbH2Cl8", "space_group": "P-1", "property": "refractive index and optical absorption", "method": {"name": "r²SCAN+rVV10 by independent particles, moved to HSE06's gap, without excitons, local fields, phonons or spin–orbit coupling", "program": "dft", "known_error": "In our tests on 54 crystals with direct gaps over 1.2 eV, it missed the refractive index measured below the gap by 3% on average, while Abbe numbers were about a quarter too high, and absorption near the edge was often only half the measured."}, "notes": ["If p, d or f levels of Sb form a band edge, spin–orbit coupling mixes them, which can brighten a weak or forbidden transition, though not one that parity forbids.", "The onsets share the error of HSE06's gap. In our tests on 31 oxides and halides of Zn, Cd, Ga, In, Ge, Sn or Sb, HSE06's gap was nearly always narrower than the measured one, by 0.55 eV on average.", "Coordinates of k are in the reciprocal axes of the conventional cell.", "The remaining notes are on the crystal's structure and ground state.", "The gap of a halide in r²SCAN+rVV10 is typically 25 to 35% too narrow, by our tests."], "values": {"refractive_index_at_long_wavelengths": 1.75, "electronic_permittivity": 3.08, "refractive_index_at_589_nm": 1.79, "refractive_index_at_589_nm_by_polarisation": {"at 34° from b": 1.77, "at 31° from a": 1.78, "at 28° from c": 1.82}, "birefringence_at_long_wavelengths": 0.051, "birefringence_at_589_nm": 0.052, "abbe_number": 26, "onset_of_direct_absorption_at_1_per_μm_eV": 3.56, "onset_above_band_gap_eV": 0.16, "onset_of_direct_absorption_at_10_per_μm_eV": 4.0, "direct_absorption_at_589_nm_per_μm": 0, "efficiency_of_an_ideal_solar_cell_0.5_μm_thick_by_direct_absorption_percent": 1.0}, "structure": {"cell": {"a": 6.291, "b": 6.366, "c": 8.009, "alpha": 75.46, "beta": 82.4, "gamma": 81.78}, "sites": [["Cs", "1a", 0, 0, 0], ["Sb", "1g", 0, 0.5, 0.5], ["H", "2i", 0.3918, 0.1917, 0.2722], ["Cl", "2i", 0.1089, 0.5453, 0.7629], ["Cl", "2i", 0.2154, 0.1492, 0.5417], ["Cl", "2i", 0.3016, 0.6706, 0.3413], ["Cl", "2i", 0.4527, 0.2182, 0.1073]], "relaxed_in": "r²SCAN+rVV10", "starting_structure": "a calculated one from the Alexandria database"}, "ground_state": {"method": "r²SCAN+rVV10", "program": "dft", "energy_above_hull_meV_per_atom": 10, "magnetic_order": "none"}, "notes_on_the_results": {"notes": ["Every transition is moved up by 0.92 eV, which makes the least direct gap 3.56 eV, as in HSE06. The band gap in HSE06 is 3.40 eV, and without phonons nothing is absorbed between the two.", "The transition across r²SCAN+rVV10's least direct gap, at a point near k = (0.1, 0.1, 0.02), is weak: its Kane energy 2|p|²/m is 0.06 eV, as a mean over polarisations. No transition at that point up to 3.0 eV higher has a mean Kane energy of 1 eV.", "The polarisations' onsets lie close together: their spread, from where one reaches 1 per μm to where all do, is 0.05 eV.", "Up to 11 eV, the mean ε₂, smoothed by 0.1 eV, has peaks of 0.90 at 4.3 eV, 6.8 at 7.4 eV and 5.1 at 9.1 eV."]}, "run_times": {"this_property": ["HSE06 single point with band energies (12 atoms, 45 k-points, bands at 10 k-points): 17 s on 16 vCPUs (AMD EPYC).", "r²SCAN+rVV10 single point with independent-particle optics (12 atoms, 60 k-points, 97 bands, k·p interpolation between the k-points): 24 s on 16 vCPUs (AMD EPYC).", "r²SCAN+rVV10 single point with independent-particle optics (12 atoms, 60 k-points, 1 k-point for the optics, 25 empty bands): 8 s on 16 vCPUs (AMD EPYC).", "Together these used 13 vCPU-minutes."]}}